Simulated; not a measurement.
{"formula": "YGa", "space_group": "Cmcm", "property": "magnetic moments under pressure", "method": {"name": "r²SCAN, from cells of slightly less and more volume with the shape and atoms relaxed, at 0 K", "program": "dft", "known_error": "In our tests of r²SCAN on three strongly magnetic metals, the net moment's fall with pressure was within 12% of the measured one in two of them, but three times too small in YFe₂, and in 29 crystals whose d ln m/d ln V was 1 or more, another meta-GGA found no magnetic order in half, and typically differed by a factor of two in the rest."}, "caution": "The crystal's structure or ground state is in some doubt; see the notes after the results.", "values": {"log_moment_slope_with_log_volume": -0.27, "hydrostatic_bulk_modulus_GPa": 72.0}, "structure": {"cell": {"a": 4.32, "b": 10.872, "c": 4.07}, "sites": [["Y", "4c", 0, 0.1394, 0.25], ["Ga", "4c", 0, 0.4261, 0.25]], "relaxed_in": "r²SCAN", "starting_structure": "a measured one from the Crystallography Open Database"}, "ground_state": {"method": "r²SCAN", "program": "dft", "energy_above_hull_meV_per_atom": 0, "magnetic_order": "ferromagnetic"}, "notes_on_the_results": {"notes": ["With 2% less and more volume (steps of 0.02 in ln V), and the shape and atoms relaxed, in the same magnetic order, the pressure changes by +1.50 and −1.38 GPa, which is a bulk modulus of 72.0 GPa. Each 1% of volume changes a by 0.35%, b by 0.32% and c by 0.32%.", "The integral of the spin density's size, which is 0.17 μB per atom, changes by +0.52% when squeezed and by −0.56% when stretched, so d ln m/d ln V is −0.27. The net moment changes by +0.002 and −0.002 μB per formula unit.", "The remaining notes are on the crystal's structure and ground state.", "DFT often gives a metal weak moments that the real one lacks, so this one's may not be real."]}, "run_times": {"this_property": ["r²SCAN relaxation in a fixed cell, 6 runs (4 atoms, 2,160 k-points, spin-polarised): from 25 s (1 step) to 1.8 min (3 steps) on 16 vCPUs (AMD EPYC), summing to 5.4 min."]}}